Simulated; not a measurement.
{"formula": "RbNaPu2I8", "space_group": "P2/m", "property": "orbital make-up of the electronic states", "method": {"name": "r²SCAN+U (U = 1 eV on Pu), with Löwdin's projections of the states", "program": "dft", "known_error": "We haven't tested it with a U on an f shell, and without a U another choice of orbitals often changes a share by 10 to 60% of itself, and typically moves a centre by 0.1 eV, or by 0.3 for an early metal's d and 0.7 for a metal's p."}, "notes": ["The DFT code projects the states on free atoms' orbitals, made orthogonal by Löwdin's method, and our own script averages over energy, so counts and shares are approximate.", "A shell's centre is the mean energy of the middle 80% of its filled states, over all its element's atoms, and its marks are the means around their 10% and 90% points. Its count includes its share of the bonds, so a formally empty shell has one too.", "Energies are from the valence-band top, and states are counted down to −12 eV, or −17 for Rb 4p, Pu 6d and I 5p. A shell may have gaps between its marks, so its centre is a mean and needn't be a level. Weight in a distant band can pull a mark far out, and the centre too.", "The U lowers the filled states of the shell that it acts on and raises the empty ones, so these figures depend on its size.", "In reality the 5f states of Pu are much changed by spin–orbit coupling and by correlation, which are left out, so their figures are only a rough guide.", "The shares of the highest filled and the lowest empty state are means over any states that are degenerate with them. Those within 0.3 eV can differ, since a flatter band nearby can outweigh that state.", "The rest of the states lies in shells that aren't named, such as most elements' outer s, or in no orbital, as between the atoms. Most metals' empty p shells aren't projected on, so their neighbours' counts and shares take in part of that weight.", "The d shell of Pu is wide enough to take in part of the neighbours' states, so its weight in the filled states can be too high.", "These states are calculated without spin–orbit coupling, which would split I 5p and Rb 4p.", "The remaining notes are on the crystal's structure and ground state.", "r²SCAN+U can choose the wrong magnetic order, or give one to a crystal that really has none."], "caution": "The crystal's structure or ground state is in some doubt; see the notes after the results.", "values": {"filled_shells": {"Rb 4p": {"electrons_per_atom": 6.0, "centre_eV": -9.9, "lower_mark_eV": -10.1, "upper_mark_eV": -9.9}, "Pu 6d": {"electrons_per_atom": 1.9, "centre_eV": null, "lower_mark_eV": null, "upper_mark_eV": -1.1}, "Pu 5f": {"electrons_per_atom": 5.3, "centre_eV": -0.98, "lower_mark_eV": -1.8, "upper_mark_eV": -0.4}, "I 5p": {"electrons_per_atom": 5.3, "centre_eV": -1.39, "lower_mark_eV": -2.4, "upper_mark_eV": -0.4}}, "shares_within_0.3_eV_of_the_valence_band_top_percent": {"I 5p": 71, "Pu 5f": 27, "Pu 6d": 1, "the rest": 1}, "shares_within_0.3_eV_of_the_conduction_band_bottom_percent": {"Pu 5f": 92, "I 5p": 7, "the rest": 1}, "shares_of_the_highest_filled_state_percent": {"I 5p": 75, "Pu 5f": 23, "the rest": 1}, "shares_of_the_lowest_empty_state_percent": {"Pu 5f": 98, "I 5p": 2}, "other_spins_edge_below_the_valence_band_top_eV": 0.34, "other_spins_edge_above_the_conduction_band_bottom_eV": 1.75, "top_and_bottom_have_opposite_spins": false}, "structure": {"cell": {"a": 7.479, "b": 9.587, "c": 7.908, "beta": 93.47}, "sites": [["Rb", "1a", 0, 0, 0], ["Na", "1b", 0, 0.5, 0], ["Pu", "2l", 0.5, 0.2565, 0.5], ["I", "2m", 0.2748, 0, 0.6278], ["I", "2n", 0.2654, 0.5, 0.6423], ["I", "4o", 0.2669, 0.2732, 0.1698]], "relaxed_in": "r²SCAN+U (U = 1 eV on Pu)", "starting_structure": "a calculated one from the Alexandria database"}, "ground_state": {"method": "r²SCAN+U", "program": "dft", "energy_above_hull_meV_per_atom": 51, "magnetic_order": "ferromagnetic", "kind_of_order_is_decided_in_this_method": false}, "notes_on_the_results": {"notes": ["Part of Pu 6d lies far down, among the s bands, which pull its lower mark down to −11.6 eV, and can pull its centre too, which comes out at −3.40 eV, so neither is given as a value.", "The highest energy at which Rb 4p holds most of the states is −9.84 eV, and the next band begins 6.70 eV above that.", "The remaining notes are on the crystal's structure and ground state.", "The ground state's moments on plutonium are the spins alone, without the orbital moments that spin–orbit coupling brings. The real moments on plutonium, and their order, may be quite different, or they may vanish.", "The magnetic order is undecided, since the lowest states are too close to rank with confidence.", "The gap depends on the order: in r²SCAN+U and on the same k-points, another state, with opposed spins and no net moment, has a gap that is 0.21 eV wider.", "The electrons with a U may settle in several states, and this is the lowest that a search found in this cell."]}, "run_times": {"this_property": ["r²SCAN+U single point with density of states (12 atoms, 48 k-points, 336-point k-mesh for the density of states, spin-polarised): 2.7 min on 16 vCPUs (Intel Xeon)."]}}